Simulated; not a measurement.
{"formula": "Sc2SnTe4", "space_group": "C2/m", "property": "band gap", "method": {"name": "HSE06, without phonons or spin–orbit coupling, but for the values that name the coupling", "program": "dft"}, "notes": ["HSE06's band edges were sought on its k-mesh, at points where the ground state's bands lie at or near their edges, and where its own levels pointed to a narrower gap. So a place that symmetry doesn't fix is usually taken from those bands, and is only rough.", "The change that spin–orbit coupling makes to the gap is from HSE06 made self-consistent with it.", "In our tests on 16 gaps under 4 eV, HSE06 with the coupling was 0.2 eV narrower than measured on average, and it can be 1 eV narrower in an ionic crystal.", "Coordinates of k are in the reciprocal axes of the conventional cell."], "structure": {"cell": {"a": 16.125, "b": 4.199, "c": 7.226, "beta": 114.55}, "sites": [["Sc", "4i", 0.259, 0, 0.278], ["Sn", "2a", 0, 0, 0], ["Te", "4i", 0.129, 0, 0.4681], ["Te", "4i", 0.3565, 0, 0.0145]], "relaxed_in": "r²SCAN+rVV10", "starting_structure": "a calculated one from the Alexandria database"}, "values": {"band_gap_eV": 0.36, "gap_type": "indirect", "valence_top_at": "zone-boundary point k = (1, 0, 0)", "conduction_bottom_at": "zone-boundary point k = (0.5, 0.5, −0.5)", "least_direct_gap_eV": 0.99, "least_direct_gap_at": "near k = (0.91, 0, −0.27)", "band_gap_with_spin_orbit_eV": 0.27, "least_direct_gap_with_spin_orbit_eV": 0.91}, "ground_state": {"method": "r²SCAN+rVV10", "program": "dft", "energy_above_hull_meV_per_atom": 44, "band_gap_eV": 0.09, "band_gap_with_spin_orbit_eV": 0.0, "magnetic_order": "none"}, "notes_on_the_results": {"on_the_method": {"known_error": "In our tests on 27 semiconductors to which it gave under 1 eV, HSE06 missed the measured gap by 0.2 eV on average."}}, "run_times": {"this_property": ["HSE06 single point with band energies, 4 runs (7 atoms): from 6 s (16 k-points, bands at 1 k-point) to 43 s (80 k-points, bands at 10 k-points) on 16 vCPUs, summing to 95 s.", "HSE06+SOC single point with band energies (7 atoms, 16 k-points, bands at 1 k-point): 59 s on 16 vCPUs (AMD EPYC).", "Together these used 41 vCPU-minutes."]}}